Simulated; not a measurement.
{"formula": "Fe2Pd9In", "space_group": "P4/mmm", "property": "electric field gradients and quadrupole couplings", "method": {"name": "r²SCAN", "program": "our DFT code", "known_error": "In our tests on 74 crystals, none a known magnet or with a U, 83 quadrupole couplings lay typically 10% from the measured ones, but small ones can be far off, and in four salts with nearly degenerate d orbitals Fe's Mössbauer splittings were mostly 1.6 to 3 times too large."}, "notes": ["The gradients are for atoms at rest. Vzz is the tensor's principal value of largest size. A coupling is the size of eQVzz/h, for the isotope's tabulated quadrupole moment Q (Stone, IAEA, INDC(NDS)-0833, 2021). A site's number counts its element's sites in the structure's order.", "Spin–orbit coupling is left out, which can move the gradients at and beside In. In our tests it moved some heavy elements' by next to nothing, and Bi's in Bi₂Se₃ by over half.", "The gradients are those of the magnetic state, whose order, uneven filling of the orbitals or slight distortion can give a site a gradient or an asymmetry that the structure's symmetry forbids. Where it makes a site's atoms differ, the largest is given. An NQR line leaves out the hyperfine field of that order, which would split it.", "The remaining notes are on the crystal's structure and ground state.", "r²SCAN puts the magnetic metals Cr, Fe and Co too low in energy beside many of their compounds, so one that has been made can seem unstable, most of all where that element is among its competing phases.", "r²SCAN can give a metal moments that are too large, or that the real one lacks, and can choose the wrong order."], "caution": "Some of these results are doubtful; see the notes after them.", "structure": {"cell": {"a": 3.911, "c": 11.693}, "sites": [["Fe", "2g", 0, 0, 0.3356], ["Pd", "1c", 0.5, 0.5, 0], ["Pd", "2e", 0, 0.5, 0.5], ["Pd", "2h", 0.5, 0.5, 0.3385], ["Pd", "4i", 0, 0.5, 0.1774], ["In", "1a", 0, 0, 0]], "relaxed_in": "r²SCAN", "starting_structure": "a calculated one from the Alexandria database"}, "values": {"sites": {"Fe": {"Vzz_1e21_V_per_m2": -0.08, "asymmetry": 0.0}, "Pd1": {"Vzz_1e21_V_per_m2": -5.55, "asymmetry": 0.0, "isotope": "105Pd", "quadrupole_coupling_size_MHz": 88.6, "highest_NQR_line_MHz": 26.6}, "Pd2": {"Vzz_1e21_V_per_m2": -2.29, "asymmetry": 0.12, "isotope": "105Pd", "quadrupole_coupling_size_MHz": 36.6, "highest_NQR_line_MHz": 10.9}, "Pd3": {"Vzz_1e21_V_per_m2": -2.49, "asymmetry": 0.0, "isotope": "105Pd", "quadrupole_coupling_size_MHz": 39.7, "highest_NQR_line_MHz": 11.9}, "Pd4": {"Vzz_1e21_V_per_m2": -4.39, "asymmetry": 0.08, "isotope": "105Pd", "quadrupole_coupling_size_MHz": 70.0, "highest_NQR_line_MHz": 21.0}, "In": {"Vzz_1e21_V_per_m2": 0.73, "asymmetry": 0.0, "Vzz_axis": "along c", "isotope": "115In", "quadrupole_coupling_size_MHz": 13.6, "highest_NQR_line_MHz": 2.26}}}, "ground_state": {"method": "r²SCAN", "program": "our DFT code", "energy_above_hull_meV_per_atom": 12, "magnetic_order": "ferromagnetic"}, "notes_on_the_results": {"notes": ["By Löwdin's projections, In's p orbital along the axis of Vzz holds 0.73 electrons, and the two across it 0.68 each on average. These counts move charge from anions to cations, so they compare only between sites with like neighbours, and to about 0.03 electron. In our tests an imbalance of under 0.2 electron followed the gradient poorly.", "The gradient at Pd1, Pd2, Pd3 and Pd4 is what is left of large parts that cancel. In our repeats of gradients over 0.3 × 10²¹ V/m² that passed our other checks, our DFT code's and VASP's sizes differed by over a quarter at 3 of 36 sites of Pd and 12 of 55 of Pt.", "At Fe, Pd1, Pd2, Pd3 and Pd4, a coarser mesh of k-points may change the gradient by up to a quarter, or by 0.04 × 10²¹ V/m² where it is small."]}, "run_times": {"this_property": ["Our DFT code, r²SCAN single point with electric field gradients, 2 runs (12 atoms, spin-polarised): 36 s (486 k-points) and 66 s (1,024 k-points) on 16 vCPUs (AMD EPYC).", "Our DFT code, r²SCAN single point (12 atoms, 648 k-points, spin-polarised): 46 s on 16 vCPUs (AMD EPYC).", "Together these used 39 vCPU-minutes."]}}